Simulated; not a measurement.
{"formula": "C8H6BrN3S", "space_group": "P2_1/c", "property": "orbital make-up of the electronic states", "method": {"name": "r²SCAN+rVV10, with Löwdin's projections of the states", "program": "our DFT code", "known_error": "In our tests on 61 crystals, our DFT code and VASP agreed within 0.05 eV on a centre and 1 point on a share nine times in ten, but another choice of orbitals often changes a share by 10 to 60% of itself, and typically moves a centre by 0.1 eV, or by 0.3 for an early metal's d and 0.7 for a metal's p."}, "notes": ["Our DFT code projects the states on free atoms' orbitals, made orthogonal by Löwdin's method, and our own script averages over energy, so counts and shares are approximate.", "A shell's centre is the mean energy of the middle 80% of its filled states, over all its element's atoms, and its marks are the means around their 10% and 90% points. Its count includes its share of the bonds, so a formally empty shell has one too.", "Energies are from the valence-band top, and states are counted down to −12 eV. A shell may have gaps between its marks, so its centre is a mean and needn't be a level. Weight in a distant band can pull a mark far out, and the centre too.", "The shares of the highest filled and the lowest empty state are means over any states that are degenerate with them. Those within 0.3 eV can differ, since a flatter band nearby can outweigh that state.", "The rest of the states lies in shells that aren't named, such as most elements' outer s, or in no orbital, as between the atoms.", "These states are calculated without spin–orbit coupling, which would split Br 4p.", "The remaining notes are on the crystal's structure and ground state.", "In a crystal of molecules, the gap in r²SCAN+rVV10 was typically 35 to 45% narrower than by G₀W₀ in our tests."], "caution": "Some of these results are doubtful; see the notes after them.", "values": {"filled_shells": {"C 2p": {"electrons_per_atom": 2.7, "centre_eV": -5.48, "lower_mark_eV": -10.2, "upper_mark_eV": -1.5}, "H 1s": {"electrons_per_atom": 0.6, "centre_eV": -6.84, "lower_mark_eV": -10.5, "upper_mark_eV": -3.9}, "N 2p": {"electrons_per_atom": 3.6, "centre_eV": -4.99, "lower_mark_eV": -10.2, "upper_mark_eV": -0.9}, "S 3p": {"electrons_per_atom": 3.9, "centre_eV": -3.96, "lower_mark_eV": -8.1, "upper_mark_eV": -1.5}, "Br 4p": {"electrons_per_atom": 5.0, "centre_eV": -3.08, "lower_mark_eV": -6.2, "upper_mark_eV": -1.4}}, "shares_within_0.3_eV_of_the_valence_band_top_percent": {"N 2p": 60, "C 2p": 30, "S 3p": 7, "Br 4p": 1, "the rest": 2}, "shares_within_0.3_eV_of_the_conduction_band_bottom_percent": {"C 2p": 65, "N 2p": 20, "S 3p": 7, "Br 4p": 1, "the rest": 6}, "shares_of_the_highest_filled_state_percent": {"N 2p": 60, "C 2p": 30, "S 3p": 6, "Br 4p": 2, "the rest": 2}, "shares_of_the_lowest_empty_state_percent": {"C 2p": 65, "N 2p": 20, "S 3p": 8, "Br 4p": 1, "H 1s": 1, "the rest": 6}}, "structure": {"cell": {"a": 14.614, "b": 7.972, "c": 7.543, "beta": 94.94}, "sites": [["C", "4e", 0.0632, 0.1712, 0.4469], ["C", "4e", 0.183, 0.5375, 0.9499], ["C", "4e", 0.2318, 0.668, 0.4589], ["C", "4e", 0.2547, 0.663, 0.9901], ["C", "4e", 0.2941, 0.5404, 0.5016], ["C", "4e", 0.3442, 0.6286, 0.062], ["C", "4e", 0.3816, 0.5786, 0.5779], ["C", "4e", 0.407, 0.7449, 0.6069], ["H", "4e", 0.0121, 0.137, 0.087], ["H", "4e", 0.0473, 0.682, 0.6242], ["H", "4e", 0.1628, 0.6391, 0.403], ["H", "4e", 0.2739, 0.0889, 0.9777], ["H", "4e", 0.4309, 0.0197, 0.1148], ["H", "4e", 0.4755, 0.7236, 0.1624], ["N", "4e", 0.0059, 0.2031, 0.9696], ["N", "4e", 0.055, 0.0674, 0.3092], ["N", "4e", 0.122, 0.55, 0.8144], ["S", "4e", 0.1601, 0.1294, 0.5914], ["Br", "4e", 0.3869, 0.0959, 0.5934]], "relaxed_in": "r²SCAN+rVV10", "starting_structure": "a measured one from the Crystallography Open Database"}, "ground_state": {"method": "r²SCAN+rVV10", "program": "our DFT code", "energy_above_hull_meV_per_atom": 304, "magnetic_order": "none"}, "notes_on_the_results": {"notes": ["What a shell has below the lowest energy that is counted, as in the 2s bands of N, O and F, is left out, so its count can be short. That limit may run through a band here, so the marks and centres of C 2p, H 1s and N 2p may depend on it.", "The remaining notes are on the crystal's structure and ground state.", "Its volume ends 7% smaller than in the measured structure from which it began. The calculation leaves out thermal and zero-point expansion."]}, "run_times": {"this_property": ["Our DFT code, r²SCAN+rVV10 single point with density of states (76 atoms, 48 k-points, 224-point k-mesh for the density of states): 5.0 min on 16 vCPUs (Intel Xeon)."]}}